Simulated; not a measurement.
{"series": "Rh through openings in monolayer 1H-MoSe₂", "what_changes": "the opening", "about": "These values are gathered from the members' own records, and the series may have further members that aren't given here. A pair of members is compared in the methods that have both. The methods disagree on it if two put it in opposite orders, each by more than any stated margin, and it's otherwise too close to tell if one is within that margin. Signs are counted likewise. A percentage is null where the mean size is within the margin. Agreement between methods doesn't show that they're right.", "quantities": [{"quantity": "the barrier for one neutral atom to pass through, from where it lands on the upper face (0 where it falls into the opening; a low one can hide a deep trap, as it leaves out the energy to get away), in eV", "methods_and_checks": ["Plane-wave PAW DFT in our DFT code, on a neutral, free-standing sheet. r²SCAN+rVV10 (in TaS₂ and NbS₂, rev-vdW-DF2) relaxed the minima and paths, which the learned potential PET-MAD-S 1.6 proposed, and the other functionals are single points at its structures. The barriers are unchecked, as we found no measured one for a metal's passage through a known opening. Against related measurements, mostly on supported sheets or bulk crystals, r²SCAN+rVV10 missed two of our marks. Taking a top under the free atom's energy plus 0.3 eV as passable, it gave 4 of 5 reported outcomes (3 of them inferred with DFT's help), but not the only one that was blocked, Au at bilayer silica. For K on graphene it gave a binding 46% (0.46 eV) stronger, and a height just over 7% lower, than those on graphite, against marks of 25% and 7%. It met our marks on 6 bond lengths in graphene's holes (1.2% off on average; 4 are EXAFS fits of N-doped carbon powders) and on adatoms' sites and magnetism (5 of 6 right, but not Co's site). The search can miss a lower path or minimum. A second one, with other random starts and twice the effort, moved 5 of 58 random cases' barriers by over 0.1 eV: one down by 0.4 eV (53%), and four up by 8 to 14%. Another learned potential led DFT to a barrier over 0.1 eV lower in 2 of 27 (by 4 to 5%), and to such a deeper minimum in 1 of 28 (by 7% of its binding). Cells about twice as large moved 10 barriers by 0.05 eV on average (1.5% of their mean, but 45% of the smallest), and their binding energies by up to 7%, though the cases that depend most on the k-mesh weren't among them. In 4 cases VASP, on the same structures, differed by up to 0.02 eV in the barrier (at most 8%) and up to 0.13 eV in the binding energy (29% of that one)."], "members": [{"member": "O in place of one Se of the upper face", "r²SCAN+rVV10": 1.69, "HSE06+rVV10": 1.62, "rev-vdW-DF2": 1.57, "RPBE": 1.91}, {"member": "no defect", "r²SCAN+rVV10": 1.99, "HSE06+rVV10": 1.8, "rev-vdW-DF2": 1.91, "RPBE": 2.31}, {"member": "one Mo vacancy", "note": "A trap lies on the path, out of which the atom has to climb about 4.1 eV in r²SCAN+rVV10, more than the barrier from above. In r²SCAN+rVV10 the opening holds the atom 6.2 eV more tightly than the perfect sheet does, so getting away costs more than passing.", "r²SCAN+rVV10": 0.32, "HSE06+rVV10": 0.43, "rev-vdW-DF2": 0.27, "RPBE": 0.33}, {"member": "one Se vacancy in the upper face", "r²SCAN+rVV10": 3.29, "HSE06+rVV10": 3.4, "rev-vdW-DF2": 3.14, "RPBE": 3.21}, {"member": "two Se vacancies, one in each face and as close as they can be", "note": "In r²SCAN+rVV10 the opening holds the atom 1.9 eV more tightly than the perfect sheet does, so getting away costs more than passing. The program couldn't confirm that the top is a first-order saddle.", "r²SCAN+rVV10": 1.43, "HSE06+rVV10": 1.5, "rev-vdW-DF2": 1.36, "RPBE": 1.68}, {"member": "a vacancy of one Mo and three of its Se neighbours (cut from the upper face)", "note": "The lowest drop from below turned the rebuilt opening over, by moving one of its atoms across the sheet. The guest can pass without that, so the lower landing is taken instead as another drop's minimum, which is 0.14 eV higher in r²SCAN+rVV10 on the coarser k-mesh. In r²SCAN+rVV10 the opening holds the atom 3.7 eV more tightly than the perfect sheet does, so getting away costs more than passing.", "r²SCAN+rVV10": 0.28, "HSE06+rVV10": 0.25, "rev-vdW-DF2": 0.27, "RPBE": 0.19}, {"member": "two neighbouring empty Se columns", "note": "In r²SCAN+rVV10 the opening holds the atom 2.7 eV more tightly than the perfect sheet does, so getting away costs more than passing.", "r²SCAN+rVV10": 0.36, "HSE06+rVV10": 0.32, "rev-vdW-DF2": 0.26, "RPBE": 0.36}]}, {"quantity": "the atom's binding energy in the deepest minimum that was found at the opening with the sheet's atoms in their places, from the free atom (positive where it binds), in eV", "methods_and_checks": ["Plane-wave PAW DFT in our DFT code, on a neutral, free-standing sheet. r²SCAN+rVV10 (in TaS₂ and NbS₂, rev-vdW-DF2) relaxed the minima and paths, which the learned potential PET-MAD-S 1.6 proposed, and the other functionals are single points at its structures. The barriers are unchecked, as we found no measured one for a metal's passage through a known opening. Against related measurements, mostly on supported sheets or bulk crystals, r²SCAN+rVV10 missed two of our marks. Taking a top under the free atom's energy plus 0.3 eV as passable, it gave 4 of 5 reported outcomes (3 of them inferred with DFT's help), but not the only one that was blocked, Au at bilayer silica. For K on graphene it gave a binding 46% (0.46 eV) stronger, and a height just over 7% lower, than those on graphite, against marks of 25% and 7%. It met our marks on 6 bond lengths in graphene's holes (1.2% off on average; 4 are EXAFS fits of N-doped carbon powders) and on adatoms' sites and magnetism (5 of 6 right, but not Co's site). The search can miss a lower path or minimum. A second one, with other random starts and twice the effort, moved 5 of 58 random cases' barriers by over 0.1 eV: one down by 0.4 eV (53%), and four up by 8 to 14%. Another learned potential led DFT to a barrier over 0.1 eV lower in 2 of 27 (by 4 to 5%), and to such a deeper minimum in 1 of 28 (by 7% of its binding). Cells about twice as large moved 10 barriers by 0.05 eV on average (1.5% of their mean, but 45% of the smallest), and their binding energies by up to 7%, though the cases that depend most on the k-mesh weren't among them. In 4 cases VASP, on the same structures, differed by up to 0.02 eV in the barrier (at most 8%) and up to 0.13 eV in the binding energy (29% of that one)."]}]}